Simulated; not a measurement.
{"formula": "Mg2ZnO3", "space_group": "Cmc2_1", "property": "point defect", "of": {"defect": "F on O's site", "site": ["O", "4a", 0, 0.3329, 0.8865]}, "method": {"name": "r²SCAN supercell at one k-point, searched from several starting structures in PBEsol, corrected for its size, and set against HSE06's band edges", "program": "VASP 6.6.1, with our DFT code for the band edges and the permittivity, and pydefect 0.10.1 for the correction"}, "notes": ["Charges from +1 to −1 were calculated, in a supercell of 72 atoms whose images lie 9.8 Å apart. There, at one mean-value k-point, away from Γ, VASP relaxed twelve defect structures with PBEsol, and then, with r²SCAN, the best at each charge that the defect held. A relaxation stops, often at its first step in the second functional, once it is predicted to gain under 4 meV more in the first or 8 meV in the second, and that gain is counted. One that runs out of steps may have up to 50 meV left. The size correction (after Kumagai and Oba) uses a static permittivity of 6.1 to 7.3 by axis. Of two sites it is on the one that is lowest at a charge of +1, by 0.04 eV in PBEsol. Its other charges were started only there, and on another site its levels may differ.", "The remaining notes are on the crystal's structure and ground state.", "The gap in r²SCAN is typically 20 to 30% too narrow, by our tests."], "caution": "Some of these results are doubtful; see the notes after them.", "values": {"host_band_gap_eV": 4.3, "stable_charges": [1, 0], "transition_levels": [{"charges": "+1/0", "above_valence_band_eV": 4.19, "below_conduction_band_eV": 0.11, "kind": "shallow donor"}], "formation_energy_with_fermi_level_at_valence_band_top_eV": {"+1": -2.36, "0": 1.82, "-1": 6.63}, "formation_energy_with_fermi_level_in_mid_gap_eV": -0.22, "growth_for_these_energies": {"favours_the_defect": "most", "chemical_potentials_from_elements_at_0_K_eV": {"F": -4.42, "O": -3.27}, "in_equilibrium_with": ["the phases into which the crystal would decompose, in its place", "elemental Zn", "solid MgO from the Materials Project", "solid ZnO from the Materials Project", "solid MgF₂ from the Materials Project"]}}, "structure": {"cell": {"a": 9.781, "b": 5.645, "c": 5.131}, "sites": [["Mg", "8b", 0.1663, 0.168, 0], ["Zn", "4a", 0, 0.3324, 0.4979], ["O", "4a", 0, 0.3329, 0.8865], ["O", "8b", 0.1677, 0.1648, 0.3856]], "relaxed_in": "r²SCAN", "starting_structure": "a calculated one from the Alexandria database"}, "ground_state": {"method": "r²SCAN", "program": "our DFT code", "energy_above_hull_meV_per_atom": 72, "magnetic_order": "none"}, "notes_on_the_results": {"notes": ["Aligned by the mean electrostatic potential, HSE06's valence-band top lies 0.87 eV below r²SCAN's, and its conduction-band bottom 0.26 eV above r²SCAN's, whose gap is 3.17 eV with the supercell's settings. Unless it is said below, a deep level stays put while those edges move, so its depth changes by that edge's shift.", "The level (+1/0) is shallow: no deeper state of its electron was found by a search that began in PBEsol, and a hydrogen-like model with a calculated band mass of 0.34 free-electron masses binds it by roughly 0.11 eV. No negative state was found to be stable in the gap (though the crossing (+1/−1) lies only 0.20 eV inside the conduction band).", "At a charge of +1, it has 2 Mg at 1.99 Å and 2 Zn at 2.30 to 2.34 Å, where O had 2 Mg at 1.96 Å and 2 Zn at 1.98 Å.", "At a charge of −1 it or the atoms near it can rearrange, but the best such structure that was found misses being stable by 0.51 eV where it comes nearest: it has 2 Mg at 1.83 Å, where O had 2 Mg at 1.96 Å and 2 Zn at 1.98 Å (of which 2 Zn are now 2.65 to 2.78 Å away), and lies 1.2 Å off the site.", "These energies put the crystal 72 meV per atom above its competing phases of other formulas, so it is taken as level with them, which narrows the chemical potentials' range or fixes them.", "At a charge of −1 the extra electrons spread widely from each of the search's usual starting structures that settled in PBEsol, whose conduction band lies too low. So four distorted starting structures were relaxed again at a k-point where that band lies 0.94 eV higher. The lowest structure that kept those electrons localised was relaxed in r²SCAN at the usual k-point, and kept them there too.", "F₂ and O₂ are taken as no richer than at 1000 K and 1 bar, and all else is at 0 K. With the Fermi level less than 2.36 eV above the valence-band top its energy is below zero, so it would form until it had pushed the Fermi level back. No growth is in equilibrium with so unstable a crystal. Its own atoms' chemical potentials are on average 0.07 eV higher than those that are used, and one element's may be many times that, which would shift the formation energies, but not the levels.", "Only the nearest neighbours are listed, so longer bonds may be left out. HSE06 often makes so wide a gap too narrow, by a few tenths of an eV or, in the widest, by over 2 eV, so levels may lie further from one edge or both than is given, and one just inside the true gap may be missed. The edges' error also passes into the formation energies of charged states, and of those with a shallow or localised carrier.", "The remaining notes are on the crystal's structure and ground state.", "Another structure of this formula, one from the Materials Project in space group P-3m1, lies 38 meV per atom below the crystal."], "on_the_method": {"known_error": "Twenty donors' levels were 0.15 eV from measured ones on average, but the seven deeper than 0.1 eV were 0.4 off and the worst 1.4; formation energies were 0.5 eV off for Schottky and Frenkel pairs, nearly all in halides, and a like calculation of neutral oxygen vacancies was 0.8 eV off."}}, "run_times": {"this_property": ["Our DFT code, r²SCAN single point (12 atoms, 72 k-points): 8 s on 4 vCPUs (AMD EPYC).", "Our DFT code, HSE06 single point (12 atoms, 36 k-points): 18 s on 16 vCPUs (AMD EPYC).", "Our DFT code, r²SCAN single point with band energies (12 atoms, 150 k-points, bands at 4 k-points): 12 s on 4 vCPUs (AMD EPYC).", "Our DFT code, r²SCAN DFPT Γ-point phonons, permittivity and Born charges with their ground state (12 atoms, 72 k-points, further k-points of its own for the field's response): 24 s on 16 vCPUs (AMD EPYC).", "pydefect, finite-size charge corrections, 12 runs: 2 to 4 s each on 4 vCPUs (AMD EPYC), summing to 28 s.", "Its runs, timed or not, include those on the perfect crystal, and any on an element, but not those behind its hull of competing phases."]}}